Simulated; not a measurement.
{"formula": "Sr2PdIn2", "space_group": "C2/m", "property": "plasma frequency and Fermi velocity", "method": {"name": "r²SCAN", "program": "The DFT code and BoltzTraP2 26.3.1", "known_error": "In our tests on 28 metals, its plasma frequencies missed the measured ones by 13% in the median and were mostly too high, most of all in the magnets Fe and FeSn, at 1.7 and 2.6 times the measured."}, "notes": ["BoltzTraP2 interpolated the bands from 1411 irreducible k-points. The sums over the Fermi surface are at 300 K, without spin–orbit coupling. The plasma frequency is Drude's, unscreened. All electrons are taken to have one mean free path λ, which isn't calculated. Correlations that make electrons heavier are left out."], "values": {"plasma_frequency_eV": 3.31, "rms_fermi_velocity_1e5_m_per_s": 4.85, "resistivity_times_mean_free_path_1e-16_ohm_m2": 23.7, "lowest_plasma_frequency_eV": 1.82, "highest_plasma_frequency_eV": 4.71, "resistivity_times_mean_free_path_along_best_axis_1e-16_ohm_m2": 12.7, "resistivity_times_mean_free_path_along_worst_axis_1e-16_ohm_m2": 62.8}, "structure": {"cell": {"a": 11.983, "b": 4.485, "c": 12.115, "beta": 113.84}, "sites": [["Sr", "4i", 0.0104, 0, 0.1646], ["Sr", "4i", 0.1918, 0, 0.6193], ["Pd", "4i", 0.3047, 0, 0.1741], ["In", "4i", 0.3138, 0, 0.9433], ["In", "4i", 0.4789, 0, 0.6163]], "relaxed_in": "r²SCAN", "starting_structure": "a calculated one from the Alexandria database"}, "ground_state": {"method": "r²SCAN", "program": "dft", "energy_above_hull_meV_per_atom": 31, "magnetic_order": "none"}, "notes_on_the_results": {"notes": ["The plasma frequency is 4.71 eV along b, 2.72 at 5° from the normal to the ab plane and 1.82 at 5° from a, with a root mean square of 3.31. On their own k-mesh, these sums have 0.53 states per eV and atom at the Fermi level.", "The resistivity times λ is 12.7 × 10⁻¹⁶ Ω m² along b, 30.9 at 2° from the normal to the ab plane and 62.8 at 2° from a, with a harmonic mean of 23.7."]}, "run_times": {"this_property": ["r²SCAN single point with band energies, 7 runs (10 atoms, 180 k-points): from 16 s (bands at 82 k-points) to 58 s (bands at 1,411 k-points) on 16 vCPUs, summing to 4.2 min.", "BoltzTraP2, band interpolation and Boltzmann transport, 4 runs (10 atoms, 7 bands): from 3 s (82 irreducible k-points) to 10 s (1,411 irreducible k-points) on 4 vCPUs (AMD EPYC), summing to 22 s.", "Together these used 68 vCPU-minutes."]}}